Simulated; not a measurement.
{"molecule": "Mn(OH)2", "what": "The cross section and rate for the ionisation of dihydroxomanganese by electrons, with its polarisability, in the gas", "formula": "H2MnO2", "ligands": {"OH": "hydroxo"}, "about": "Each species is calculated as one molecule in vacuum, in its lowest form found. Molecules are chosen to fill series, and some have never been made.", "series": ["The ions of M(OH)2, in the gas", "The ions of Mn(OH)X, in the gas", "The ions of MnX2, in the gas", "The ions of MnCp₂₋ₙ(OH)ₙ, in the gas", "The ions of Mn(EtCp)₂₋ₙ(OH)ₙ, in the gas"], "method": {"structure": "The lowest form found of the neutral, a sextet, from starts that the learned potential OrbMol-v2 proposed. It was relaxed in ωB97X-D3(BJ), in PySCF.", "cross_section": "The binary-encounter-Bethe (BEB) model of Kim and Rudd (Phys. Rev. A 50, 3954), a formula with no fitted constant, on the binding and kinetic energies of Hartree–Fock orbitals from PySCF 2.15.1. Those are in def2-TZVP. The level with the largest share (94%) of the orbital that ωB97X-D3(BJ)'s ion lacks is moved to ωB97M-V's vertical ionisation energy, as is any that lies above that, and the others keep Hartree–Fock's energies, which are often too deep. The rates depend strongly on those levels, so they're rougher than the peak. It's the total over all the ions that a collision gives, but leaves out excitation followed by autoionisation. Orbitals of like energies are listed together. Atoms beyond Ne have that basis uncontracted, and SBKJC core potentials, after Huo and Kim (Chem. Phys. Lett. 319, 576). Ionisation from those cores is left out.", "on_G₀W₀'s_levels": "The same sum, on ωB97X-D3(BJ)'s orbitals in that basis, with their binding energies from PySCF's G₀W₀ (density-fitted, by analytic continuation), and with no level moved. Each estimates a band of the photoelectron spectrum, without spin–orbit coupling, though beyond about 20 eV a real band often breaks up into satellites. Levels that DFT puts deeper than 40 eV only keep DFT's energies, and are marked so. A level's make-up is Löwdin's, in the free atoms' orbitals. Each spin has levels of its own, which only roughly stand for the ion's multiplets.", "dipole_and_polarisability": "ωB97M-V without its VV10 term, in PySCF, with all electrons in x2c-TZVPPall and diffuse functions. The polarisability is the electronic part alone, from the dipole in small static fields."}, "checks_against_measurements": ["On 1 measured peak cross section of a transition metal's compound, BEB on Hartree–Fock's levels is off by 0.30 Å² (2.0%), but that is too few to judge. BEB on G₀W₀'s levels is off by 9.7%.", "The rates, and the cross sections away from the peak, aren't checked.", "On 23 measured first photoelectron bands of transition metals' compounds (mostly closed shells), G₀W₀ is off by a mean of 0.25 eV (2.6%) and at most 0.7 eV, which passes the limit of 5% that was set beforehand. Their deeper levels aren't checked.", "On 16 measured polarisabilities (of hydrides, halides, three metallocenes and OsO4), ωB97M-V is off by a mean of 0.31 Å³ (3.6%), which passes the limit of 6% that was set beforehand, as do its trends. It had no case like this one, so this counts as unchecked."], "doubts": ["Some of these results are doubtful; see the notes after them."], "vertical_ionisation_energy_eV": {"ωB97M-V": 9.95, "PBE0-D3(BJ)": 9.7, "r²SCAN-D4": 9.35, "B2GP-PLYP-D3(BJ)": 10.08, "CCSD(T)": 10.12}, "Hartree–Fock_orbitals_[binding_eV,kinetic_eV,electrons]": [[11.5, 79.0, 1, "moved to the ionisation energy"], [11.6, 77.3, 1], [12.1, 71.2, 1], [12.4, 57.5, 4], [13.0, 58.0, 1], [14.2, 100.3, 1], [16.0, 81.2, 1], [16.6, 54.9, 1], [17.0, 172.5, 2], [17.4, 52.5, 1], [17.5, 153.1, 1], [17.9, 134.2, 1], [18.8, 90.1, 1], [34.0, 73.5, 4], [60.5, 91.9, 3], [74.8, 94.6, 3], [99.5, 50.3, 1], [111.4, 51.2, 1], [557.7, 794.4, 4]], "BEB_cross_section_Å²": {"10 eV": 0.00182, "12 eV": 0.0836, "15 eV": 0.702, "20 eV": 1.98, "30 eV": 4.01, "50 eV": 5.95, "70 eV": 6.65, "100 eV": 6.87, "200 eV": 6.07, "500 eV": 3.94, "1000 eV": 2.49}, "its_peak": {"eV": 98, "Å²": 6.87}, "BEB_rate_coefficient_for_Maxwellian_electrons_m³_per_s": {"kT = 2 eV": {"value": 9.8e-17, "with_the_methods'_highest_and_lowest_ionisation_energies": [9.5e-17, 1.1e-16]}, "kT = 3 eV": {"value": 9.4e-16, "with_the_methods'_highest_and_lowest_ionisation_energies": [9.3e-16, 1e-15]}, "kT = 5 eV": {"value": 7e-15, "with_the_methods'_highest_and_lowest_ionisation_energies": [6.9e-15, 7.3e-15]}, "kT = 10 eV": {"value": 4e-14, "with_the_methods'_highest_and_lowest_ionisation_energies": [4e-14, 4.1e-14]}}, "on_G₀W₀'s_levels": {"G₀W₀_levels_[binding_eV,kinetic_eV,electrons,make-up]": [[10.0, 104.1, 2, "67% O 2p, 26% Mn 3d"], [10.5, 97.6, 1, "45% O 2p, 35% Mn 3d"], [11.0, 58.3, 2, "96% O 2p"], [11.3, 60.0, 2, "94% O 2p"], [11.7, 61.3, 1, "87% O 2p"], [12.1, 92.0, 1, "63% O 2p, 28% Mn 3d"], [13.0, 172.5, 2, "99% Mn 3d"], [13.3, 126.4, 1, "65% Mn 3d, 32% O 2p"], [13.7, 127.7, 1, "70% Mn 3d, 29% O 2p"], [15.5, 57.1, 1, "76% O 2p"], [15.8, 64.5, 1, "69% O 2p"], [16.4, 55.4, 1, "70% O 2p"], [16.9, 69.6, 1, "61% O 2p, 21% Mn 3d"], [29.7, 74.3, 4, "77% O 2s"], [55.6, 91.9, 3, "99% Mn 3p", "DFT's"], [61.9, 94.1, 3, "100% Mn 3p", "DFT's"], [88.5, 50.2, 1, "99% Mn 3s", "DFT's"], [94.4, 51.0, 1, "99% Mn 3s", "DFT's"], [521.7, 793.9, 4, "100% O 1s", "DFT's"]], "BEB_cross_section_Å²": {"10 eV": 0.000403, "12 eV": 0.274, "15 eV": 1.18, "20 eV": 2.79, "30 eV": 5.04, "50 eV": 7.18, "70 eV": 7.92, "100 eV": 8.13, "200 eV": 7.12, "500 eV": 4.59, "1000 eV": 2.9}, "its_peak": {"eV": 95, "Å²": 8.13}, "BEB_rate_coefficient_for_Maxwellian_electrons_m³_per_s": {"kT = 2 eV": 1.7e-16, "kT = 3 eV": 1.5e-15, "kT = 5 eV": 1e-14, "kT = 10 eV": 5.2e-14}, "agreement": "Its first level, at 9.98 eV, is within 1% of ωB97M-V's vertical ionisation energy. Its peak is 18% above that on Hartree–Fock's levels, and its rate at kT = 3 eV is 59% above theirs."}, "in_ωB97M-V": {"dipole_moment_D": 1.53, "mean_polarisability_Å³": 5.52}, "atoms_in_ωB97X-D3(BJ)_Å": "Mn 0.000 0.000 0.000; O -1.196 -0.985 -0.974; H -1.577 -1.851 -0.845; O 1.110 1.095 0.958; H 2.057 1.221 0.953", "notes_on_the_results": {"doubts": ["In the reference determinant of CCSD(T), Mn(OH)2⁺ at the neutral's structure is a mixture of spins (⟨S²⟩ is 6.61, against 6.00 for a pure quintet), which makes CCSD(T) and B2GP-PLYP-D3(BJ) less sure."]}, "run_times": ["ωB97X-D3(BJ) relaxations of a neutral species, with its vibrations, and its single points in four functionals and with spin–orbit coupling, and its ions at that structure, its Hartree–Fock orbitals and its dipole in small fields, in PySCF (5 atoms): 739 s on 4 vCPUs (Intel Xeon).", "ωB97X-D3(BJ) single points of a neutral and its cation, with the neutral's Hartree–Fock orbitals and G0W0 levels, in PySCF (5 atoms): 33 s on 4 vCPUs (AMD EPYC)."]}